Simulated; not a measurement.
{"formula": "Ca2Rh2Al3", "space_group": "C2/m", "property": "Bader charges", "method": {"name": "r²SCAN, with Bader's analysis of the density", "program": "our DFT code", "known_error": "In our tests on over 100 crystals, our DFT code's and VASP's mean charges of an element differed by 0.01 e in the median, and by about 0.3 e at most, in perchlorates, where our DFT code's match a calculation with all the electrons."}, "notes": ["Sites are numbered by element in the order of the structure's list, and are given only where an element's atoms differ by 0.05 e or more.", "A Bader charge is not an oxidation state: in a salt it's usually smaller, and in an alloy it also counts how the atoms share the space.", "Our own script averages the atoms' charges, and gives any maximum of the density on a bond between two like atoms of a non-metal or metalloid to those atoms.", "Electrons between the atoms, as in an electride, count as an atom's unless the density has a maximum there."], "structure": {"cell": {"a": 10.71, "b": 3.992, "c": 7.309, "beta": 117.28}, "sites": [["Ca", "4i", 0.3597, 0, 0.2292], ["Rh", "4i", 0.3726, 0, 0.7904], ["Al", "2a", 0, 0, 0], ["Al", "4i", 0.1524, 0, 0.4373]], "relaxed_in": "r²SCAN", "starting_structure": "a calculated one from the Open Quantum Materials Database"}, "values": {"mean_charges_e": {"Ca": 1.35, "Rh": -3.07, "Al": 1.15}, "charges_of_unlike_sites_e": {"Al1": 1.3, "Al2": 1.07}, "mean_basin_volumes_Å3": {"Ca": 14.5, "Rh": 34.3, "Al": 13.8}}, "ground_state": {"method": "r²SCAN", "program": "our DFT code", "energy_above_hull_meV_per_atom": 16, "magnetic_order": "none"}, "run_times": {"this_property": ["Our DFT code, r²SCAN single point with Bader charges (7 atoms, 735 k-points): 10 s on 16 vCPUs (AMD EPYC)."]}}